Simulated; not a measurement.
{"formula": "KClO3", "space_group": "Pnma", "property": "band gap", "method": {"name": "HSE06, without phonons or spin–orbit coupling, but for the values that name the coupling", "program": "dft"}, "notes": ["HSE06's band edges were sought on its k-mesh, at points where the ground state's bands lie at or near their edges, and where its own levels pointed to a narrower gap. So a place that symmetry doesn't fix is usually taken from those bands, and is only rough.", "Coordinates of k are in the reciprocal axes of the conventional cell."], "structure": {"cell": {"a": 13.143, "b": 5.571, "c": 4.654}, "sites": [["K", "4c", 0.1447, 0.25, 0.0177], ["Cl", "4c", 0.4129, 0.25, 0.9738], ["O", "4c", 0.4409, 0.25, 0.6631], ["O", "8d", 0.1527, 0.5351, 0.5212]], "relaxed_in": "r²SCAN", "starting_structure": "a calculated one from the Materials Project"}, "values": {"band_gap_eV": 7.33, "gap_type": "indirect, but nearly direct", "valence_top_at": "zone-boundary point k = (0, 0.5, 0.5)", "conduction_bottom_at": "near k = (0.01, 0.31, 0.46)", "least_direct_gap_eV": 7.34, "least_direct_gap_at": "near k = (0.05, 0.34, 0.46)", "band_gap_with_spin_orbit_eV": 7.33}, "measured": ["Measured on KClO3 (P21/m): band gap 8.0 eV (reflection and photoemission yield spectra)."], "ground_state": {"method": "r²SCAN", "program": "dft", "energy_above_hull_meV_per_atom": 105, "band_gap_eV": 6.09, "magnetic_order": "none"}, "notes_on_the_results": {"notes": ["At their nearest, the two edges' k-points lie 0.22 Å⁻¹ apart.", "Spin–orbit coupling doesn't change the gap in r²SCAN on this structure, and so is taken not to change HSE06's."], "on_the_method": {"known_error": "In our tests on 19 crystals other than halides to which it gave over 6 eV, HSE06 missed the measured gap, mostly an edge of absorption, by 0.65 eV on average, and was usually too narrow."}}, "run_times": {"this_property": ["HSE06 single point with band energies (20 atoms, 18 k-points, bands at 11 k-points): 19 s on 16 vCPUs (AMD EPYC).", "r²SCAN+SOC single point with band energies (20 atoms, 24 k-points, with a search for the band edges over many further k-points): 16 s on 16 vCPUs (AMD EPYC).", "Together these used 9.3 vCPU-minutes.", "Of these, the runs added for a study of the band edges with spin–orbit coupling (methods run: r²SCAN+SOC) used 4.3 vCPU-minutes.", "A calculation may also rest on runs that weren't added for it."]}}